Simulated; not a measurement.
{"formula": "YMg2Sn3", "space_group": "Cmmm", "property": "electric field gradients and quadrupole couplings", "method": {"name": "r²SCAN", "program": "dft", "known_error": "In our tests on 74 crystals, 83 quadrupole couplings of various elements lay typically 10% from the measured ones, and within 25% four times in five, though small ones can be far off."}, "notes": ["The gradients are for atoms at rest. Vzz is the tensor's principal value of largest size. A coupling is the size of eQVzz/h, for the isotope's tabulated quadrupole moment Q (Stone, IAEA, INDC(NDS)-0833, 2021). A site's number counts its element's sites in the structure's order.", "Spin–orbit coupling is left out, which can move the gradients at and beside Sn. In our tests it moved some heavy elements' by next to nothing, and Bi's in Bi₂Se₃ by over half."], "caution": "Some of these results are doubtful; see the notes after them.", "values": {"sites": {"Y": {"Vzz_1e21_V_per_m2": -1.1, "asymmetry": 0.87}, "Mg": {"Vzz_1e21_V_per_m2": 0.22, "asymmetry": 0.63, "Vzz_axis": "along c", "isotope": "25Mg", "quadrupole_coupling_size_MHz": 1.08, "highest_NQR_line_MHz": 0.303}, "Sn1": {"Vzz_1e21_V_per_m2": 20.2, "asymmetry": 0.53}, "Sn2": {"Vzz_1e21_V_per_m2": -13.9, "asymmetry": 0.67}}}, "structure": {"cell": {"a": 4.687, "b": 14.37, "c": 4.317}, "sites": [["Y", "2a", 0, 0, 0], ["Mg", "4i", 0, 0.3286, 0], ["Sn", "2c", 0.5, 0, 0.5], ["Sn", "4j", 0, 0.1705, 0.5]], "relaxed_in": "r²SCAN", "starting_structure": "a calculated one from the Alexandria database"}, "ground_state": {"method": "r²SCAN", "program": "dft", "energy_above_hull_meV_per_atom": 84, "magnetic_order": "none"}, "notes_on_the_results": {"notes": ["At Y, Sn1 and Sn2, a coarser mesh of k-points may change the gradient by up to a quarter, or by 0.04 × 10²¹ V/m² where it is small.", "Where the asymmetry is near 1, Vzz's sign and axis say little."]}, "run_times": {"this_property": ["r²SCAN single point with electric field gradients, 2 runs (6 atoms): 8 s (1,350 k-points) and 12 s (2,688 k-points) on 16 vCPUs (AMD EPYC)."]}}